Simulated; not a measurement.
{"formula": "SrPd2Sb", "space_group": "R-3m", "property": "orbital make-up of the electronic states", "method": {"name": "r²SCAN, with Löwdin's projections of the states", "program": "our DFT code", "known_error": "In our tests on 61 crystals, our DFT code and VASP agreed within 0.05 eV on a centre and 1 point on a share nine times in ten, but another choice of orbitals often changes a share by 10 to 60% of itself, and typically moves a centre by 0.1 eV, or by 0.3 for an early metal's d and 0.7 for a metal's p."}, "notes": ["Our DFT code projects the states on free atoms' orbitals, made orthogonal by Löwdin's method, and our own script averages over energy, so counts and shares are approximate.", "A shell's centre is the mean energy of the middle 80% of its filled states, over all its element's atoms, and its marks are the means around their 10% and 90% points. Its count includes its share of the bonds, so a formally empty shell has one too.", "Energies are from the Fermi level, and states are counted down to −12 eV, or −17 for Sb 5s and Sb 5p. A shell may have gaps between its marks, so its centre is a mean and needn't be a level. Weight in a distant band can pull a mark far out, and the centre too.", "Densities of states are of both spins, and are converged to about 5%, except beside narrow peaks and in dips. Those at the Fermi level are averaged over about 0.1 eV, so beside a steep edge they take in its tail.", "The rest of the states lies in shells that aren't named, such as most elements' outer s, or in no orbital, as between the atoms. Most metals' empty p shells aren't projected on, so their neighbours' counts and shares take in part of that weight.", "The empty d shell of Sr is projected on for the shares, and not for the counts.", "The d shell of Sr is wide enough to take in part of the neighbours' states, so its weight at the Fermi level can be too high.", "These states are calculated without spin–orbit coupling, which would split Sb 5p."], "caution": "The crystal's structure or ground state is in some doubt; see the notes after the results.", "structure": {"cell": {"a": 4.613, "c": 15.547}, "sites": [["Sr", "3a", 0, 0, 0], ["Pd", "6c", 0, 0, 0.1979], ["Sb", "3b", 0, 0, 0.5]], "relaxed_in": "r²SCAN", "starting_structure": "a calculated one from the Alexandria database"}, "values": {"filled_shells": {"Pd 4d": {"electrons_per_atom": 9.5, "centre_eV": -2.94, "lower_mark_eV": -4.6, "upper_mark_eV": -1.7}, "Sb 5s": {"electrons_per_atom": 1.6, "centre_eV": -9.99, "lower_mark_eV": -10.6, "upper_mark_eV": -5.1}, "Sb 5p": {"electrons_per_atom": 3.9, "centre_eV": -3.23, "lower_mark_eV": -5.5, "upper_mark_eV": -0.4}}, "states_at_the_fermi_level_per_eV_per_atom": 0.44, "mean_states_per_eV_per_atom_in_ranges_from_the_fermi_level": {"−1.5 to 0 eV": 0.48, "−0.3 to 0 eV": 0.55, "0 to 0.3 eV": 0.31, "0 to 1.5 eV": 0.35}, "shares_at_the_fermi_level_percent": {"Pd 4d": 40, "Sb 5p": 35, "Sr 4d": 15, "Sb 5s": 2, "the rest": 9}, "states_at_the_fermi_level_per_eV_per_atom_of_its_element": {"Sr 4d": 0.26, "Pd 4d": 0.35, "Sb 5s": 0.03, "Sb 5p": 0.61}}, "ground_state": {"method": "r²SCAN", "program": "our DFT code", "energy_above_hull_meV_per_atom": 50, "magnetic_order": "none"}, "notes_on_the_results": {"notes": ["Within 1.5 eV of the Fermi level the density of states, per eV and atom and averaged over about 0.1 eV, is highest (0.65) at +1.35 eV. Within 1.5 eV of the Fermi level it is lowest (0.16) at +0.35 eV.", "The remaining notes are on the crystal's structure and ground state.", "The crystal lies 50 meV per atom above another structure of this formula, one built by analogy with a form of SrPd₂Ge, in space group Pna2_1."]}, "run_times": {"this_property": ["Our DFT code, r²SCAN single point with density of states, 2 runs (4 atoms, 9×9×9 k-mesh, 17×17×17 k-mesh for the density of states): 39 to 73 s each on 4 vCPUs (Intel Xeon).", "Of these, the runs added for the analysis of the shells (methods run: r²SCAN) used 4.9 vCPU-minutes.", "Of these, the runs added for the analysis of the Fermi level (methods run: r²SCAN) used 2.6 vCPU-minutes.", "A calculation may also rest on runs that weren't added for it."]}}